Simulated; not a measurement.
{"material": "amorphous SiO₂/largely crystalline HfO₂ with an oxide layer of 75% Sr and 25% Sn", "family": "dipole layers between amorphous silica and largely crystalline hafnia", "design": {"dopant": "Sr", "codopant": "Sn", "share": 25}, "added_cations_1e14_per_cm2": {"Sn": 1.81, "Sr": 5.44}, "method": "Learned potentials made this structure. NEP89 quenched the two films, and PET-MAD relaxed them, and then, with every mass set to 25 u, melted the middle of the stack at 5000 K, held it at 3200 K for 4.5 ps, cooled it to 1400 K in 9 ps and then to 100 K, and relaxed it. r²SCAN at 500 eV (PAW, Γ point, dipole correction) then relaxed it for up to 12 steps, towards 0.12 eV/Å. Atoms tagged 0 stayed where the potentials put them, and those tagged 2 moved as one body. The undoped stacks' and crystalline oxides' values were calculated beforehand in the DFT code, with the same PAW files. A threshold shift is the vacuum step of a blank, which is the same stack with a layer of HfO₂, less this stack's.", "check_against_measurements": "This method missed its check: for six elements, differences between mean shifts were 0.32 V off, where 0.25 was allowed and predicting no change gives 0.44. That supports a large change's direction, and not its size. The other quantities are unchecked. No measured shift was compared for Sn. Measured with Sr alone, in other stacks: the most negative of five caps of unknown dose (Kirsch et al., Applied Physics Letters, 2008), whose shifts were 0.25 to 0.6 V in size (Sivasubramani et al., VLSI Symposium 2007).", "limits": "There is no silicon channel, gate metal or fixed charge, and the layer was put at the interface by hand. The potentials have no explicit long-range electrostatics. PET-MAD's energies favour large dipoles more than r²SCAN's do, so it probably exaggerates differences between layers. The slab's free faces can set its gap. The melt's height is fixed by an assumed volume for each oxide, which the added thickness mostly repeats.", "note": "This is one small glass. Its step scatters from glass to glass by 0.6 to 1.2 V, depending on the layer, so only the mean of many is a prediction. A state's shares are as the DFT code divides it among the atoms, and another division would give other shares.", "zero_of_the_shifts": "The blank only adds HfO₂ to HfO₂, which should shift nothing, yet its vacuum step lies 0.26 ± 0.05 V from that of the stack with no layer, for an unknown cause. So the zero of these shifts is unsure by about that much, and those from the blank were mostly more negative than the measured ones.", "threshold_shift_of_all_cells_V": {"mean": -0.89, "standard_error": 0.088, "cells": 121, "mean_from_the_stack_with_no_layer": -0.623}, "r2SCAN": {"vacuum_step_hafnia_less_silica_eV": -1.559, "slab_gap_eV": 3.576, "highest_filled_state_shares": {"O": 0.94, "Si": 0.04, "Hf": 0.0, "Sr": 0.01, "Sn": 0.0}, "lowest_empty_state_shares": {"O": 0.51, "Si": 0.0, "Hf": 0.31, "Sr": 0.02, "Sn": 0.16}, "threshold_shift_V": 0.643, "largest_force_left_eV_per_angstrom": 0.217, "dopants": {"Sn": {"effective_coordination_number": 5.57, "oxygen_bond_angstrom": 2.066, "share_of_its_oxygens_on_Si": 0.5, "share_of_its_oxygens_on_Hf": 0.5}, "Sr": {"effective_coordination_number": 5.22, "oxygen_bond_angstrom": 2.567, "share_of_its_oxygens_on_Si": 0.63, "share_of_its_oxygens_on_Hf": 0.44}}, "Si_O_Si_bridges": 41, "oxygens_on_one_Si": 14, "O_O_bonds": 0}, "structure_from_the_learned_potentials": {"cell_angstrom": [10.5, 10.5, 30.0], "elements": "O O O O O O O O O O Si O O Si O Si O Si Si Si O O Si O Si Si O O O O O O O O O Si Si Si Si O O O O Si Si Si Si O O O O O O Si O Si Si Si O Si Si O O O Si O O O O O O O O O Hf O O Hf O O O O Hf Hf O Hf Hf O O O O O O O Hf Hf Hf O O O Hf O O O O Hf O O O O O Hf Hf O O O O Hf O O O Hf Hf O O Hf Hf O O O Hf O Hf O O Hf Hf O Hf O Hf O O O Sr O O O O O O Sn Sr O Sr Sr Sr Sn O O Sr O", "tags": "111111010110011001101100110001111110100000001100101011010100010101000000212212122222111121121111122112211112221212222211212122112222211111212211111111111111111111", "positions_angstrom": [[4.019, 2.816, 13.802], [4.639, 9.368, 13.081], [10.192, 9.963, 11.439], [1.515, 0.585, 10.145], [9.92, 5.432, 11.537], [9.213, 3.812, 13.405], [4.453, 9.65, 7.148], [9.548, 1.414, 14.044], [8.537, 1.467, 6.7], [8.295, 7.248, 10.786], [2.629, 2.348, 13.129], [7.376, 3.233, 5.387], [0.946, 4.693, 7.389], [4.889, 2.039, 15.008], [7.692, 3.918, 16.065], [6.876, 3.673, 9.31], [5.668, 2.308, 6.912], [3.965, 6.918, 15.754], [1.426, 2.125, 10.655], [7.638, 4.477, 6.428], [7.598, 4.676, 10.377], [6.957, 2.125, 9.827], [7.037, 1.801, 6.172], [3.736, 7.984, 9.207], [10.247, 2.542, 13.173], [0.089, 10.307, 9.899], [4.227, 7.091, 6.801], [0.634, 2.072, 6.98], [2.06, 8.692, 7.282], [9.577, 8.178, 13.017], [2.46, 0.776, 13.086], [4.043, 5.79, 10.805], [3.799, 6.169, 14.343], [0.07, 2.306, 11.584], [1.513, 7.955, 11.742], [10.15, 5.696, 7.412], [8.184, 7.71, 12.339], [1.544, 3.213, 7.718], [5.978, 0.838, 9.559], [6.539, 0.26, 5.795], [0.088, 8.867, 9.114], [5.784, 6.479, 8.777], [7.687, 3.846, 7.926], [4.573, 2.698, 8.038], [5.696, 9.212, 11.893], [4.724, 6.93, 9.977], [0.469, 8.68, 7.532], [9.09, 5.178, 6.287], [5.806, 0.042, 10.962], [5.279, 3.87, 8.952], [7.122, 8.859, 12.658], [10.352, 9.984, 6.756], [2.603, 2.812, 11.568], [0.478, 8.887, 12.448], [9.738, 0.863, 8.887], [9.481, 5.397, 13.132], [5.798, 6.813, 7.17], [8.824, 5.766, 10.342], [4.536, 1.378, 8.994], [9.944, 0.983, 7.286], [3.575, 8.362, 7.618], [5.539, 7.902, 11.001], [6.461, 5.6, 6.341], [10.004, 6.627, 17.191], [6.073, 9.755, 7.011], [8.008, 6.246, 13.188], [9.519, 5.755, 8.906], [6.605, 8.215, 6.859], [3.15, 3.108, 7.377], [6.627, 10.364, 8.427], [1.504, 2.949, 9.306], [10.481, 7.232, 7.015], [4.644, 1.343, 22.796], [4.932, 2.436, 18.826], [1.142, 8.064, 24.186], [1.139, 9.318, 22.602], [8.116, 10.447, 18.972], [6.39, 5.48, 23.085], [1.251, 3.018, 13.796], [1.144, 6.593, 22.798], [6.39, 4.105, 24.555], [8.138, 9.32, 22.603], [9.891, 5.482, 23.085], [4.643, 2.813, 24.187], [6.43, 7.949, 20.864], [8.142, 3.847, 20.51], [9.657, 1.267, 18.824], [9.863, 5.208, 20.943], [8.141, 6.596, 22.795], [9.694, 1.872, 16.955], [6.37, 2.674, 20.856], [1.144, 4.067, 22.606], [9.925, 8.025, 20.416], [6.377, 10.44, 20.977], [2.788, 6.357, 18.879], [1.021, 9.423, 20.404], [8.153, 1.342, 15.565], [2.893, 1.665, 24.613], [2.891, 4.106, 24.564], [4.006, 0.736, 15.525], [6.416, 1.165, 19.325], [9.887, 1.666, 24.613], [2.893, 6.917, 24.613], [8.031, 5.173, 18.949], [5.012, 10.182, 18.786], [6.355, 6.507, 19.414], [5.155, 4.905, 18.734], [6.391, 9.357, 24.561], [8.142, 1.348, 22.787], [4.642, 6.595, 22.794], [2.746, 2.812, 20.153], [9.889, 0.23, 23.086], [4.63, 3.74, 20.403], [6.39, 6.914, 24.612], [9.891, 6.916, 24.611], [4.647, 9.319, 22.6], [4.638, 4.068, 22.604], [2.891, 0.231, 23.085], [0.876, 0.209, 18.832], [10.065, 2.785, 20.134], [1.14, 1.343, 22.802], [4.74, 9.14, 20.483], [4.643, 8.064, 24.185], [9.809, 0.022, 20.961], [2.892, 9.357, 24.554], [8.141, 2.814, 24.182], [6.391, 3.489, 17.432], [6.419, 5.228, 20.981], [8.141, 4.072, 22.6], [6.396, 1.663, 24.61], [8.14, 8.065, 24.186], [9.89, 4.108, 24.557], [6.394, 0.228, 23.085], [2.967, 5.311, 20.816], [5.542, 6.875, 16.206], [9.693, 6.479, 19.064], [8.17, 9.067, 20.479], [7.925, 7.7, 18.87], [1.141, 2.816, 24.19], [2.928, 10.119, 20.861], [2.892, 5.478, 23.09], [9.886, 9.358, 24.558], [4.488, 7.464, 19.332], [4.924, 3.288, 16.071], [5.933, 9.378, 16.509], [1.734, 7.915, 19.274], [8.166, 9.945, 15.769], [6.368, 1.674, 14.494], [3.548, 8.551, 15.688], [1.022, 5.146, 18.859], [3.002, 6.313, 16.941], [3.092, 9.793, 14.195], [10.154, 4.413, 16.206], [7.872, 2.615, 18.901], [2.342, 5.866, 12.365], [5.995, 5.067, 14.355], [3.054, 1.132, 18.223], [1.169, 3.996, 20.517], [0.015, 5.9, 14.217], [6.642, 1.441, 17.143], [9.933, 8.281, 15.498], [1.131, 9.255, 13.964]]}, "structure_after_r2SCAN": {"cell_angstrom": [10.5, 10.5, 30.0], "elements": "O O O O O O O O O O Si O O Si O Si O Si Si Si O O Si O Si Si O O O O O O O O O Si Si Si Si O O O O Si Si Si Si O O O O O O Si O Si Si Si O Si Si O O O Si O O O O O O O O O Hf O O Hf O O O O Hf Hf O Hf Hf O O O O O O O Hf Hf Hf O O O Hf O O O O Hf O O O O O Hf Hf O O O O Hf O O O Hf Hf O O Hf Hf O O O Hf O Hf O O Hf Hf O Hf O Hf O O O Sr O O O O O O Sn Sr O Sr Sr Sr Sn O O Sr O", "tags": "111111010110011001101100110001111110100000001100101011010100010101000000212212122222111121121111122112211112221212222211212122112222211111212211111111111111111111", "positions_angstrom": [[3.923, 2.512, 13.704], [4.743, 9.244, 13.158], [10.182, 9.941, 11.43], [1.515, 0.55, 10.083], [9.944, 5.387, 11.486], [9.184, 3.698, 13.301], [4.453, 9.65, 7.148], [9.295, 1.214, 13.727], [8.537, 1.467, 6.7], [8.291, 7.211, 10.765], [2.522, 2.096, 13.048], [7.376, 3.233, 5.387], [0.946, 4.693, 7.389], [4.767, 1.623, 14.844], [7.684, 3.25, 15.834], [6.876, 3.673, 9.31], [5.668, 2.308, 6.912], [3.703, 6.522, 15.444], [1.389, 2.083, 10.607], [7.638, 4.477, 6.428], [7.592, 4.655, 10.391], [6.958, 2.123, 9.828], [7.037, 1.801, 6.172], [3.736, 7.984, 9.207], [10.112, 2.36, 13.022], [0.075, 10.304, 9.888], [4.227, 7.091, 6.801], [0.634, 2.072, 6.98], [2.06, 8.692, 7.282], [9.652, 8.036, 12.948], [2.445, 0.544, 12.761], [3.984, 5.784, 10.746], [3.592, 5.718, 14.056], [-0.025, 2.238, 11.438], [1.808, 8.336, 12.298], [10.15, 5.696, 7.412], [8.21, 7.629, 12.332], [1.544, 3.213, 7.718], [5.978, 0.838, 9.559], [6.539, 0.26, 5.795], [0.088, 8.867, 9.114], [5.784, 6.479, 8.777], [7.687, 3.846, 7.926], [4.573, 2.698, 8.038], [5.735, 9.176, 11.892], [4.721, 6.921, 9.966], [0.469, 8.68, 7.532], [9.09, 5.178, 6.287], [5.806, 0.009, 10.953], [5.279, 3.87, 8.952], [7.19, 8.822, 12.603], [10.352, 9.984, 6.756], [2.49, 2.791, 11.576], [0.387, 9.08, 12.644], [9.738, 0.863, 8.887], [9.485, 5.282, 13.079], [5.798, 6.813, 7.17], [8.816, 5.738, 10.328], [4.536, 1.378, 8.994], [9.944, 0.983, 7.286], [3.575, 8.362, 7.618], [5.542, 7.866, 10.999], [6.461, 5.6, 6.341], [9.82, 6.052, 16.964], [6.073, 9.755, 7.011], [8.033, 6.153, 13.152], [9.519, 5.755, 8.906], [6.605, 8.215, 6.859], [3.15, 3.108, 7.377], [6.627, 10.364, 8.427], [1.504, 2.949, 9.306], [10.481, 7.232, 7.015], [4.431, 0.655, 22.469], [4.734, 1.791, 18.486], [0.929, 7.376, 23.859], [0.926, 8.63, 22.276], [7.931, 9.776, 18.644], [6.178, 4.791, 22.758], [1.104, 2.634, 13.772], [0.931, 5.904, 22.471], [6.177, 3.417, 24.229], [7.925, 8.632, 22.276], [9.678, 4.793, 22.759], [4.431, 2.124, 23.86], [6.191, 7.308, 20.553], [7.935, 3.178, 20.202], [9.492, 0.585, 18.557], [9.658, 4.534, 20.594], [7.928, 5.907, 22.469], [9.606, 1.278, 16.73], [6.161, 2.023, 20.517], [0.932, 3.379, 22.279], [9.675, 7.359, 20.179], [6.166, 9.796, 20.646], [2.58, 5.655, 18.548], [0.797, 8.706, 20.082], [8.051, 0.9, 15.313], [2.68, 0.977, 24.286], [2.678, 3.418, 24.237], [3.787, 0.382, 15.331], [6.207, 0.505, 18.968], [9.674, 0.978, 24.286], [2.68, 6.228, 24.287], [7.745, 4.461, 18.59], [4.82, 9.52, 18.426], [6.1, 5.873, 19.134], [4.874, 4.306, 18.452], [6.178, 8.668, 24.234], [7.929, 0.66, 22.46], [4.429, 5.907, 22.467], [2.547, 2.096, 19.827], [9.676, -0.458, 22.76], [4.408, 3.057, 20.065], [6.177, 6.226, 24.286], [9.678, 6.228, 24.285], [4.435, 8.631, 22.274], [4.426, 3.379, 22.278], [2.678, -0.458, 22.759], [0.656, -0.579, 18.466], [9.886, 2.084, 19.903], [0.928, 0.655, 22.476], [4.521, 8.511, 20.141], [4.43, 7.376, 23.858], [9.616, -0.65, 20.632], [2.679, 8.669, 24.228], [7.929, 2.126, 23.855], [6.383, 2.945, 17.226], [6.22, 4.574, 20.666], [7.929, 3.384, 22.273], [6.183, 0.975, 24.283], [7.928, 7.376, 23.86], [9.677, 3.42, 24.23], [6.181, -0.461, 22.758], [2.725, 4.6, 20.503], [5.286, 6.525, 15.865], [9.491, 5.837, 18.813], [7.935, 8.417, 20.157], [7.733, 6.994, 18.623], [0.929, 2.128, 23.863], [2.699, 9.418, 20.519], [2.68, 4.79, 22.763], [9.674, 8.669, 24.231], [4.197, 6.804, 19.105], [4.92, 2.892, 15.872], [5.738, 9.019, 15.828], [1.383, 7.088, 19.017], [8.091, 9.485, 15.451], [6.198, 1.152, 14.279], [3.187, 8.11, 15.316], [0.85, 4.359, 18.468], [2.773, 5.849, 16.621], [2.862, 9.437, 13.839], [10.198, 3.902, 15.987], [7.744, 1.907, 18.652], [2.168, 5.83, 12.162], [5.777, 4.676, 14.139], [2.854, 0.438, 17.829], [0.982, 3.288, 20.184], [0.087, 5.719, 14.115], [6.511, 0.894, 16.852], [9.979, 7.943, 15.535], [0.791, 9.583, 14.161]]}, "run_times": ["melt and quench of 2 cells with the learned potential PET-MAD, 64 runs (162 atoms): 2,131 to 4,715 s each on 4 vCPUs (AMD EPYC, Intel Xeon).", "r²SCAN relaxation, 127 runs (162 atoms): 116 to 2,075 s each on 16 vCPUs (AMD EPYC, Intel Xeon).", "HSE06 single point, 3 runs (162 atoms): 518 to 958 s each on 16 vCPUs (AMD EPYC)."]}